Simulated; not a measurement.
{"formula": "CaThCl6", "space_group": "R-3", "property": "refractive index and optical absorption", "method": {"name": "r²SCAN+rVV10 by independent particles, moved to HSE06's gap, without excitons, local fields, phonons or spin–orbit coupling", "program": "dft", "known_error": "In our tests on 54 crystals with direct gaps over 1.2 eV, it missed the refractive index measured below the gap by 3% on average, while Abbe numbers were about a quarter too high, and absorption near the edge was often only half the measured."}, "notes": ["The onsets rest on HSE06's gap, which is too narrow in such halides, and leave out excitons, which lower a real edge and so take back part of that error. In our tests on five, that gap lay from 1.5 eV under the measured edge of absorption to 0.3 above it.", "Coordinates of k are in the reciprocal axes of the conventional cell.", "The remaining notes are on the crystal's structure and ground state.", "The gap of a halide in r²SCAN+rVV10 is typically 25 to 35% too narrow, by our tests.", "With spin–orbit coupling a gap in r²SCAN+rVV10 is usually too narrow, so it needn't be nearer the real one than the gap without."], "values": {"refractive_index_at_long_wavelengths": 1.74, "electronic_permittivity": 3.02, "refractive_index_at_589_nm": 1.76, "birefringence_at_long_wavelengths": 0.001, "birefringence_at_589_nm": 0.001, "abbe_number": 43, "onset_of_direct_absorption_at_1_per_μm_eV": 6.53, "onset_above_band_gap_eV": 0.14, "onset_of_direct_absorption_at_10_per_μm_eV": 6.67, "direct_absorption_at_589_nm_per_μm": 0, "efficiency_of_an_ideal_solar_cell_0.5_μm_thick_by_direct_absorption_percent": 0.0}, "structure": {"cell": {"a": 6.576, "c": 18.757}, "sites": [["Ca", "3a", 0, 0, 0], ["Th", "3b", 0, 0, 0.5], ["Cl", "18f", 0.0038, 0.3284, 0.2496]], "relaxed_in": "r²SCAN+rVV10", "starting_structure": "a calculated one from the Alexandria database"}, "ground_state": {"method": "r²SCAN+rVV10", "program": "dft", "energy_above_hull_meV_per_atom": 54, "magnetic_order": "none"}, "notes_on_the_results": {"notes": ["Every transition is moved up by 1.35 eV, which makes the least direct gap 6.51 eV, as in HSE06. The band gap in HSE06 is 6.39 eV, and without phonons nothing is absorbed between the two.", "The transition across r²SCAN+rVV10's least direct gap, at a point near k = (0.52, −0.22, 0.07), is weak: its Kane energy 2|p|²/m is 0.02 eV, as a mean over polarisations (0.01 across c and 0.03 along c). The first transition at that point whose mean Kane energy is 1 eV or more lies 1.21 eV higher.", "The polarisations' onsets lie close together: their spread, from where one reaches 1 per μm to where all do, is 0.07 eV.", "Up to 14 eV, the mean ε₂, smoothed by 0.1 eV, has peaks of 2.8 at 6.9 eV, 4.9 at 7.7 eV, 4.6 at 9.0 eV and 3.5 at 10.9 eV."]}, "run_times": {"this_property": ["HSE06 single point with band energies (8 atoms, 25 k-points, bands at 5 k-points): 16 s on 16 vCPUs (Intel Xeon).", "r²SCAN+rVV10 single point with independent-particle optics (8 atoms, 81 k-points, 91 bands, k·p interpolation between the k-points): 21 s on 4 vCPUs (AMD EPYC).", "r²SCAN+rVV10 single point with independent-particle optics (8 atoms, 81 k-points, 1 k-point for the optics, 41 empty bands): 13 s on 4 vCPUs (AMD EPYC).", "Together these used 6.5 vCPU-minutes."]}}